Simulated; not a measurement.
{"property": "XPS core-level shifts at a defect", "host": "4H-SiC", "formula": "SiC", "space_group": "P6_3mc", "defect": "C on a site of Si next to Cl on a site of C", "symbol": "C_Si–Cl_C(+3)", "charge": 3, "series": ["Core-level shifts of Cl in 4H-SiC", "Core-level shifts of the host's atoms around a guest on a site of C next to C on a site of Si in 4H-SiC"], "method": "Every value is calculated by DFT, and not measured, in the plane-wave PAW program VASP 6.6.1. The cell has 160 sites, on a lattice from r²SCAN in our DFT code, with one mean-value k-point, a cutoff of 410 eV and the PAW files C, Cl_GW and Si_GW. The start is the lowest state of this charge in an earlier search of many sites, shapes and spins, in r²SCAN and HSE06. Its relaxation is in the meta-GGA r²SCAN, as a closed shell. That state's bonds, charges and core levels are used to choose at most three atoms, within 5.5 Å of the defect. On that structure, r²SCAN, the screened hybrid HSE06 and the GGA PBEsol give each one's binding energy as the difference of two total energies (ΔSCF), without and with a whole core hole. Its electron leaves the cell, the valence electrons relax, and the atoms and the other core electrons are held. The hole has no spin, and there is no spin–orbit coupling. Such an energy holds a constant of the PAW file, so only its shift is given, from a reference in the same supercell. Our own code aligns each cell with the perfect one by its far atoms' core levels, and takes out the potential of a charged defect's images, as Kumagai and Oba's point charges (Phys. Rev. B 89, 195205) in the crystal's calculated static permittivity. Bader charges are from critic2, with the smooth valence density summed in the whole density's basins, so they can differ from all-electron ones. The warm-ups start from neutral atoms' density, which in a charged cell draws a harmless warning from VASP's mixer (BRMIX).", "definitions": "A positive shift is to a higher binding energy. It's that between two peaks of one sample, with one Fermi level, in the limit of few defects. A defect that moves the Fermi level also moves all the peaks together, which isn't counted. A charged defect's own potential is counted, with no screening by free carriers or by a nearby defect of the other sign. The initial-state part is from the Kohn–Sham core level in the ground state, and the screening part is the rest, which is negative where the electrons screen the hole better than at the reference. The final state is the one that an SCF with a closed shell reached, and there are no satellites, widths or intensities. Few atoms lie beside a dilute defect, so a shift doesn't show that its peak could be seen. A small v is a vacancy.", "lab_check": "This method missed its lab check, whose mark was a mean miss of 25%. On 36 shifts of a host's atom with one or two known bonds changed, r²SCAN's mean miss was 0.63 eV, or 56% of the measured shifts' mean size (59% in HSE06 and 52% in PBEsol). Of the 34 that were measured at 0.3 eV or more, it gave 33 the right sign and 1 almost no shift, but it gave the smaller shift of Si–H in silicon the wrong sign. All are lines of O, C, Si, Ge or As, so no metal's line was checked, and none was measured at a lone defect in a bulk crystal. They are of the same bond at a surface, at an interface or in a film, where its strain, screening and charge differ. Our shift was too large in 13 of the 14 where our defect was charged (mostly O–H), and too small in 15 of the 22 where it was neutral. On 6 shifts between two forms of a guest, mostly in heavily doped or implanted samples, r²SCAN's mean miss was 2.55 eV (89%), with every sign right. Most of that miss is from two shifts in SiO₂ between forms of opposite charge, which it made about 2.5 times too large.", "known_error": "In our tests in r²SCAN, a cell about twice as large moved 35 shifts at 16 charged defects by a mean 0.02 eV (1.5% of their mean size) and at most 0.08, and 12 shifts at 6 neutral ones by a mean 0.04 eV (6%) and at most 0.15, at a deep defect in silicon. A cutoff of 600 eV with harder PAW files for the light elements moved 20 shifts by a mean 0.01 eV (0.7%). Like atoms' core levels in the perfect cells differ by up to 0.04 eV, and mostly by under 0.01, so a shift of under 0.1 eV means little. Searching 61 defects again, with three times the random moves, found a lower state at 7 of their 183 stable charges (4%).", "notes": ["In our tests on a few gas molecules, the frozen core of this PAW file for Si made Si 2p shifts about 10% larger than all-electron ΔSCF's in PySCF with bonds to F or Cl, and about 20% with bonds to O."], "lines": [{"line": "Cl 2p", "atom": "Cl2", "which": "the defect's own Cl", "neighbours_in_r²SCAN": "3 Si at 2.22 to 2.23 Å and 1 C at 2.49 Å", "Bader_charge_in_r²SCAN_e": -0.88, "against": "the line of Cl_C(+3) in the same crystal", "shift_eV": {"r²SCAN": -0.46, "HSE06": -0.45, "PBEsol": -0.44}, "agreement_between_methods": "The three methods agree on the sign. They span 0.02 eV, or 4% of their mean size.", "parts_in_r²SCAN_eV": {"initial_state": -0.57, "screening": 0.11}, "alignment_and_images_included_in_r²SCAN_eV": -0.09, "reference_sites_in_r²SCAN": [{"neighbours": "4 Si at 2.28 to 2.38 Å", "Bader_charge_e": -0.92}]}, {"line": "C 1s", "atom": "C1", "which": "part of the defect itself, on no site of C's own or sharing one", "neighbours_in_r²SCAN": "3 C at 1.52 to 1.53 Å", "Bader_charge_in_r²SCAN_e": -0.01, "against": "the mean line of C's sites in the perfect crystal", "note": "With the hole the far atoms feel only part of the charge that they do of a hole in the perfect crystal (55% in r²SCAN). So some charge may have fallen towards that hole, or another final state may lie close by, and this shift is less sure.", "shift_eV": {"r²SCAN": 4.36, "HSE06": 4.72}, "no_value": {"PBEsol": "With the core hole, the far atoms feel about half of the usual charge or less, by a rough test of ours. So unless a filled defect level is only polarised, the valence band may have given the defect much of an electron, leaving a hole spread over the cell, whose energy this cell can't give."}, "agreement_between_methods": "The two methods agree on the sign. They span 0.36 eV, or 8% of their mean size.", "parts_in_r²SCAN_eV": {"initial_state": 5.07, "screening": -0.71}, "alignment_and_images_included_in_r²SCAN_eV": 0.98, "reference_sites_in_r²SCAN": [{"share": 0.5, "neighbours": "4 Si at 1.88 to 1.90 Å", "Bader_charge_e": -2.73, "shift_from_the_mean_eV": -0.03}, {"share": 0.5, "neighbours": "4 Si at 1.89 Å", "Bader_charge_e": -2.73, "shift_from_the_mean_eV": 0.03}]}, {"line": "Si 2p", "atom": "Si6", "which": "the Si whose bonds the defect changes most, or one of several such, which is on or near a site of its own, 2.2 Å from the nearest part of the defect", "neighbours_in_r²SCAN": "3 C at 1.82 Å and 1 Cl at 2.22 Å", "Bader_charge_in_r²SCAN_e": 2.73, "against": "the line of Si on the same kind of site in the perfect crystal", "shift_eV": {"r²SCAN": 1.95, "HSE06": 2.02, "PBEsol": 1.85}, "shift_from_the_mean_line_of_all_its_sites_eV": {"r²SCAN": 1.93, "HSE06": 2.0, "PBEsol": 1.83}, "agreement_between_methods": "The three methods agree on the sign. They span 0.17 eV, or 9% of their mean size.", "parts_in_r²SCAN_eV": {"initial_state": 1.93, "screening": 0.02}, "alignment_and_images_included_in_r²SCAN_eV": 0.94, "reference_sites_in_r²SCAN": [{"is_this_atom's": true, "share": 0.5, "neighbours": "4 C at 1.88 to 1.89 Å", "Bader_charge_e": 2.74, "shift_from_the_mean_eV": -0.02}, {"share": 0.5, "neighbours": "4 C at 1.89 to 1.90 Å", "Bader_charge_e": 2.73, "shift_from_the_mean_eV": 0.02}]}], "structure_in_r²SCAN": {"shape": "One C lies 0.54 Å from a 4-fold site of Si, with 3 C at 1.52 to 1.53 Å. One Cl lies on a 4-fold site of C, with 3 Si at 2.22 to 2.23 Å and 1 C at 2.49 Å. Those two atoms are 2.49 Å apart. The site of Si that holds C is of kind 1 of 2, which has 4 C at 1.88 to 1.89 Å in the perfect crystal. The site of C that holds Cl is of kind 1 of 2, which has 4 Si at 1.88 to 1.90 Å in the perfect crystal.", "largest_force_eV_per_Å": 0.02, "triplet_above_the_closed_shell_at_this_structure_and_k_point_eV": 1.72, "nearest_and_most_shifted_atoms": {"columns": "atom, x, y and z (Å from the defect's middle), Bader charge (e), and initial-state shift (eV; C 1s, Cl 2p and Si 2p) from its own site in the perfect crystal, or for one of the defect's own atoms from its reference", "rows": ["C1 0.001 1.172 0.419 -0.01 +5.07", "Cl2 -0.001 -1.172 -0.419 -0.88 -0.57", "C3 1.315 1.507 -0.275 -1.77 +2.37", "C4 -1.316 1.503 -0.274 -1.79 +2.37", "C5 -0.001 0.747 1.894 -1.81 +2.30", "Si6 1.815 -2.198 0.340 +2.73 +1.93", "Si7 -1.821 -2.199 0.342 +2.73 +1.91", "Si8 -0.001 -1.145 -2.649 +2.72 +1.89", "Si9 -1.511 3.373 0.268 +2.72 +1.12", "Si10 1.515 3.388 0.263 +2.72 +1.13", "Si11 -0.004 2.508 2.757 +2.71 +1.09", "Si12 3.018 0.664 0.273 +2.71 +1.26", "Si13 1.540 -0.185 2.698 +2.70 +1.22", "Si14 -1.545 -0.187 2.697 +2.70 +1.23", "Si15 -3.024 0.661 0.274 +2.71 +1.27", "C16 3.081 -1.117 -0.393 -2.71 +1.38"]}, "references": {"Cl_C(+3)": "One Cl lies on a 4-fold site of C, with 4 Si at 2.28 to 2.38 Å. The site of C that holds Cl is of kind 2 of 2, which has 4 Si at 1.89 Å in the perfect crystal."}, "primitive_cell_Å": ["3.0779 0.0000 0.0000", "-1.5390 2.6655 0.0000", "0.0000 0.0000 10.0772"], "supercell_matrix": [[0, 4, 0], [2, -1, -1], [-5, -2, 0]], "nearest_image_Å": 12.3}, "run_times": ["r²SCAN relaxation in VASP, with core levels and a triplet's single point, 2 runs (160 atoms): 345 to 382 s each on 16 vCPUs (AMD EPYC, Intel Xeon).", "r²SCAN relaxation of the perfect cell in VASP, with core levels and Bader charges (160 atoms): 369 s on 16 vCPUs (AMD EPYC).", "r²SCAN single point in VASP, and its Bader charges in critic2, 3 runs (160 atoms): 228 to 294 s each on 16 vCPUs (AMD EPYC).", "r²SCAN single points without a core hole and with each, in VASP, from a semilocal warm-up, 4 runs (160 atoms): 379 to 752 s each on 16 vCPUs (AMD EPYC, Intel Xeon).", "HSE06 single point without a core hole, in VASP, from a semilocal warm-up, 3 runs (160 atoms): 623 to 722 s each on 16 vCPUs (AMD EPYC).", "HSE06 single point with a core hole, in VASP, from a semilocal warm-up, 8 runs (160 atoms): 397 to 885 s each on 16 vCPUs (AMD EPYC, Intel Xeon).", "PBEsol single points without a core hole and with each, in VASP, from a semilocal warm-up, 4 runs (160 atoms): 153 to 256 s each on 16 vCPUs (AMD EPYC).", "PBEsol single point without a core hole, in VASP, from a semilocal warm-up (160 atoms): 72 s on 16 vCPUs (AMD EPYC)."]}